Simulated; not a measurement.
{"title": "Selective deposition: Mo(CO)₆ [hexacarbonylmolybdenum] on a layer of the inhibitor SiMe₂(NMe₂)₂ [bis(dimethylamino)dimethylsilane] on amorphous SiO₂ with 4.1 OH per nm²", "layer": {"each_molecule_binds_by": "SiMe₂(NMe₂)₂ + H* → SiC₄H₁₂N* + C₂H₇N", "molecules_in_the_full_cell": 3, "molecules_per_nm2": 2.1, "note": "The layer is taken as given here, whether or not it would form and last at a process's temperature."}, "notation": "A star marks what is bound to the surface, and an inhibitor's group is written as its formula in square brackets.", "series": [{"series": "Selective deposition: Mo(CO)₆ [hexacarbonylmolybdenum] on a layer of SiMe₂(NMe₂)₂ [bis(dimethylamino)dimethylsilane] on each surface", "what_changes": "the surface"}, {"series": "Selective deposition: each precursor on a layer of SiMe₂(NMe₂)₂ [bis(dimethylamino)dimethylsilane] on amorphous SiO₂ with 4.1 OH per nm²", "what_changes": "the precursor"}, {"series": "Selective deposition: Mo(CO)₆ [hexacarbonylmolybdenum] on a layer of each inhibitor on amorphous SiO₂ with 4.1 OH per nm²", "what_changes": "the inhibitor"}], "method": {"slab": "The slab was cut from a glass that the learned potential PET-MAD-S 1.6 quenched from the melt, and that r²SCAN+rVV10 relaxed to zero stress. Its lower part is held, and the cut bonds there are capped with H or OH. That potential chose which silanols to condense, and annealed the top, and r²SCAN+rVV10 then chose among several forms. Learned potentials proposed the layer's packing. For this record DFT relaxed all but the 34 held atoms of the slab's 152 (Si₃₂C₁₂H₄₅N₃O₆₀), in a periodic cell of 12.05 by 12.04 Å at 91° (1.45 nm²) that is 32.5 Å high. Those atoms and that height are the full layer's.", "dft": "Plane-wave PAW DFT, with a cutoff of 540 eV (around which the plane waves fade out), the Γ point alone, Gaussian smearing of 0.01 eV and a dipole correction. Each gas is one molecule in a box, at the same cutoff. Structures were converged on r²SCAN+rVV10's own forces, to 0.05 eV/Å, or at worst 0.1, unless a doubt says otherwise, by our optimiser, in which a learned potential only chooses the next point. Each energy is then a single point with a search for lower electronic states, magnetic ones included. The values in HSE06-D3(BJ), optB88-vdW, rev-vdW-DF2 and ωB97M-V are such single points on r²SCAN+rVV10's structures, and not those methods' own minima or saddles.", "search": "The structures were proposed by the potential PET-MAD (PET-MAD-S 1.6, learned from r²SCAN without spin), with D3(BJ) added. For binding, the whole precursor was dropped on the layer from up to 32 starts, and the lowest were briefly annealed with the layer. A reaction's own start counts as bound too, unless the potential's way in to it has a hump that would hinder it. A lower start behind such a hump is noted, or listed as a reaction if it binds by over 1.8 eV. Each search's energies count from the lowest, in DFT, of a few forms of the layer alone, among them any lower one that it had itself made. These reactions were searched, unless a note says otherwise: the sort that is fastest on the clean face and up to two others, at the roomiest places that the layer leaves, and the likeliest of a few sorts of attack on the inhibitor. For each, the precursor was lowered into the layer from up to 32 starts, held with its bonds half made, and annealed. The lowest structures were climbed to saddles, or scanned along those bonds. Where the top was low, the precursor was also drawn back out by stages, to look for a higher point on its way in. DFT then converged the best path's top and its products, but didn't follow the path between them. A saddle has a negative curvature in DFT along the reacting bonds, and may have soft unstable motions besides. Where none was reached, the top is a structure that springs held, without the springs' energy, which can lie above or below the true saddle. Where the way in has a top too, the values are for the one whose free energy at 500 K is estimated to be higher, and each rate takes whichever is higher by its own method and temperature. A second learned potential also annealed some of the best structures, and its structure is used where DFT found that clearly lower. A lower pose or path, or another reaction altogether, may exist.", "states": "All of these are r²SCAN+rVV10's, unless a key names another method. An atom's number is its place in the cell, and a bonded neighbour is any atom within about 1.3 times the sum of the covalent radii, which at a saddle can be a mere contact. Energies count from the surface before the step, with any arriving gas far away. A slab's gap and edges are those of the whole thin slab at its k-points, surface states and underside included, so they aren't the material's own. The dipole is the whole cell's, and is positive where its positive end is on top. The room above a site is the mean distance to the inhibitors' nearest heavy atom from points 1.5, 3 and 4.5 Å above it, each counted up to 6 Å. Positions are those of the precursor and the atoms that hold it, with the vacuum along +z.", "rates": "Rates are by transition-state theory, from each named method's energies on r²SCAN+rVV10's structures, with a value for each temperature. The spread is the range of the methods' logarithms. rev-vdW-DF2 and optB88-vdW are close kin, so their agreement shows little. Gases are ideal, with their translation, rigid rotation, symmetry number and spin. Calculated vibrations are r²SCAN+rVV10's harmonic ones, of the whole molecule and of the surface's light atoms that it engages. A small imaginary one counts as real, and any under 50 cm⁻¹ is raised to that. Vibrations from the clean face are r²SCAN+rVV10's harmonic ones for the same sort of state without the inhibitor, so they leave out any entropy that crowding takes. Estimated vibrations come from a rule of ours, which turns a gas's rigid motions into soft vibrations and is fitted to calculated ones, so their prefactors are only typical ones. On 919 calculated states, most of them outside that fit, it misses the free energy's thermal part by 12% on average (about 13-fold in a rate at 280 °C), and by far more with bulky ligands, so it's shifted to match a like calculated state where there is one. For a bulky precursor that is bonded or reacting on an insulator's layer, that shift instead comes from fits of ours to how tightly its structure is held, made on about 4,000 calculated states. With each face left out in turn, they miss those states' thermal part by 5% on average (about threefold in a rate at 250 °C). They're less sure in the most crowded states, and at a top that is no saddle. Every site is taken to cover 0.2 nm², to match the calculated one, to ignore its neighbours and to trap each molecule that strikes it while it's empty. Desorption follows from that by detailed balance. “At once” marks a constant over kT/h, about 10¹³ s⁻¹, where this theory fails and no spread is given. A reaction's rate is how fast an unreacted site is converted for good, if that were its only reaction. A product can fall back until its by-product leaves, or until a further step uses it up, which is assumed to take a second. Only the time that a site spends unreacted is counted, so a rate can exceed that step's. The rate includes the wait for a molecule, so it can't exceed the collisions, and methods that all reach that limit may still differ on the barrier. Tunnelling, other conformers and a weakly bound molecule's free gliding are left out, so the spread isn't the whole error. These are single steps on an ideal face, and not rates of growth."}, "known_errors": ["This method's transition states missed our check against measurements: r²SCAN+rVV10 put 18 of 19, mostly of small molecules on silicon and metals, lower against the gas than experiments do, and was off by 0.38 eV on average (76% of their mean size, or 3.7 decades in a rate at 250 °C), and rev-vdW-DF2 by 0.30 eV (59%). A second check judged r²SCAN+rVV10's mean errors by pass marks that we fixed beforehand. Its measurements are mostly of small molecules, and its desorptions mostly of weakly bound ones, near 200 K. The 55 free-energy barriers to desorption from metals were 22% off, mostly too high, which passes, but is no better than guessing one value for all (rev-vdW-DF2 was 30% off, mostly too low, and misses). Without Au and Ag r²SCAN+rVV10's error is 32%, which would miss. The 31 on bare oxides and graphite were 18% off, which passes (rev-vdW-DF2 was 29% off, and misses). The 20 prefactors of desorption were 1.5 decades off, mostly too high, which only just passes, but is no better than guessing one value for all. The 16 free-energy barriers to a first reaction on metals were 26% off, mostly too low, which misses (rev-vdW-DF2 was 26% off, mostly too low, and misses). The 14 free-energy barriers to a layer's decomposition on metals were 51% off, mostly too high, which misses, and is no better than guessing one value for all (rev-vdW-DF2 was 50% off, and misses). The worst was four times too high, in a perfect layer that left its fragments no free site, and 3 more layers gave no value. The 10 chances that a precursor reacts at a collision were 4.2 decades off, too high in 8, which misses, and is no better than guessing one value for all (rev-vdW-DF2 was 4.0 decades off, too high in 8, and misses). About half of those references are our estimates from the dose that saturates a face, whereas the calculation is for its best site. The 12 chances that H₂ or CH₄ reacts at a collision with a metal were 1.6 decades off, too high in 12, which passes (rev-vdW-DF2 was 1.0 decades off, too high in 10, and passes). The 43 full layers' densities were 27% off, which misses. On metals the outcome was right for 42 of 43 molecules that react on heating, and 18 of 27 that leave whole, which misses. Another 5 of its slowest cases hadn't ended. No rate was checked for a precursor of Mo, Ru or Hf, on a native oxide, or for any precursor on a layer.", "The layer is one packing in a small periodic cell, on an ideal slab, and a missing molecule repeats in every cell. A real layer has a range of gaps, and boundaries and dirt, and can spread aside to make room. A co-reactant can also change it, as by hydrolysing a silane's remaining ligands. So these numbers don't say whether a real film grows. No barrier in a layer has been checked against a measurement.", "Forty cases on layers were searched again, from another seed and with twice the effort. In r²SCAN+rVV10, 76 bound states moved by 0.06 eV on average (5% of the binding), and three were lower by 0.2 to 0.9 eV. 126 reactions' tops moved by 0.15 eV (13% of their mean distance from the gas's level): 12 were lower by 0.2 to 1.3 eV, and 14 higher by 0.2 to 1.0. So the fastest rate at 250 °C moved over a hundredfold on 17 of 75 faces. Both searches share their potentials and their rules for sites, and can miss the same path.", "Outside the rates, energies are electronic ones, extrapolated to no smearing, with no zero-point, thermal or entropy terms and no spin–orbit coupling. They hold for this slab and coverage, and the slab's size wasn't varied for this case.", "These are calculated steps on ideal slabs, and no forecast of whether or where a film grows, even where the methods agree. A rule that we built on such steps called 22 of 50 published cases of selective deposition rightly (44%), where always saying “no selectivity” gets 25.", "The SiO₂ slab isn't in its lowest form. The values here count from the slab as it was prepared, unless they say otherwise."], "doubts": ["This is one patch of 1.5 nm² of one glass, whose sites differ from each other and from other patches'. It has strained small rings, and hollows about 5 Å deep."], "on_the_full_layer": {"the_layer_alone": {"room_above_the_roomiest_site_Å": 3.6, "gap_eV": {"r²SCAN+rVV10": 3.87, "HSE06-D3(BJ)": 4.78}, "band_edges_from_the_vacuum_eV": {"r²SCAN+rVV10": {"highest_filled": -5.0, "lowest_empty": -1.13}, "HSE06-D3(BJ)": {"highest_filled": -5.66, "lowest_empty": -0.88}}, "dipole_e_Å": 0.12}, "binding": {"value": {"quantity": "adsorption energy of the whole precursor, which is negative where it binds", "eV": {"r²SCAN+rVV10": -0.55, "HSE06-D3(BJ)": -0.6, "optB88-vdW": -0.76, "rev-vdW-DF2": -0.45, "ωB97M-V": -0.61}, "agreement": "The slab's 5 methods with dispersion agree on the sign, and span 0.31 eV, or 56% of r²SCAN+rVV10's value."}, "held_by": "no bond or hydrogen bond, going by distances", "shortest_distances_Å": {"its O to the face's O": 2.83}, "height_of_its_Mo_above_the_undisturbed_layer's_highest_heavy_atom_Å": 1.3, "bader_charge_of_the_bound_molecule_e": -0.03}, "reactions": [{"sort": "loss of its CO to the gas", "equation": "Mo(CO)₆ → Mo(CO)₅* + CO", "outcome": "DFT converged a saddle, which in the learned potential leads from the whole precursor to the products. On the way in between the inhibitors, the potential found no hump that lay above both its own top of the reaction and a level 1.1 eV under the gas.", "values": [{"quantity": "energy of the saddle, from the layer and the gas apart", "eV": {"r²SCAN+rVV10": 0.97, "HSE06-D3(BJ)": 1.01, "optB88-vdW": 0.79, "rev-vdW-DF2": 1.15, "ωB97M-V": 0.79}, "agreement": "The slab's 5 methods with dispersion agree on the sign, and span 0.36 eV, or 37% of r²SCAN+rVV10's value."}, {"quantity": "barrier, from the bound precursor to the saddle", "eV": {"r²SCAN+rVV10": 1.52, "HSE06-D3(BJ)": 1.6, "optB88-vdW": 1.56, "rev-vdW-DF2": 1.61, "ωB97M-V": 1.4}, "agreement": "The slab's 5 methods with dispersion span 0.21 eV, or 14% of r²SCAN+rVV10's value."}, {"quantity": "that top less the same reaction's on the clean face, each from its own reactants apart, in its own cell and at its own best site, which needn't be the same one", "eV": {"r²SCAN+rVV10": 0.6, "HSE06-D3(BJ)": 0.75, "optB88-vdW": 0.65, "rev-vdW-DF2": 0.63, "ωB97M-V": 0.57}, "agreement": "The slab's 5 methods with dispersion agree on the sign, and span 0.18 eV, or 30% of r²SCAN+rVV10's value."}, {"quantity": "reaction energy with all the products on the surface, from the layer and the gas apart", "eV": {"r²SCAN+rVV10": 0.75, "HSE06-D3(BJ)": 0.82, "optB88-vdW": 0.6, "rev-vdW-DF2": 0.98, "ωB97M-V": 0.53}, "agreement": "The slab's 5 methods with dispersion agree on the sign, and span 0.45 eV, or 60% of r²SCAN+rVV10's value."}, {"quantity": "reaction energy with its last product in the gas, from the layer and the gas apart", "eV": {"r²SCAN+rVV10": 0.92, "HSE06-D3(BJ)": 0.94, "optB88-vdW": 0.78, "rev-vdW-DF2": 1.08, "ωB97M-V": 0.65}, "agreement": "The slab's 5 methods with dispersion agree on the sign, and span 0.43 eV, or 47% of r²SCAN+rVV10's value."}], "states": [{"state": "the reaction's top", "energy_eV": 0.97, "lengths_Å": {"Mo153–O96": 2.98, "Mo153–C154": 3.04}, "height_of_its_Mo_above_the_undisturbed_layer's_highest_heavy_atom_Å": -0.1, "bonded_neighbours_Å": {"O96": "H97 0.96, Si74 1.62", "Mo153": "C164 1.92, C162 2.04, C156 2.04, C160 2.04, C158 2.06", "C154": "O155 1.13"}, "bader_charges_e": {"O96": -1.46, "Mo153": 1.43, "C154": 1.14}, "gap_eV": {"r²SCAN+rVV10": 2.22, "HSE06-D3(BJ)": 3.24}, "dipole_e_Å": -0.43}, {"state": "the products on the surface", "energy_eV": 0.75, "lengths_Å": {"Mo153–O96": 2.5, "Mo153–C154": 3.75}, "height_of_its_Mo_above_the_undisturbed_layer's_highest_heavy_atom_Å": -0.6, "bonded_neighbours_Å": {"O96": "H97 0.97, Si74 1.64, Mo153 2.50", "Mo153": "C164 1.94, C162 2.03, C160 2.04, C156 2.04, C158 2.06, O96 2.50", "C154": "O155 1.13"}, "bader_charges_e": {"O96": -1.47, "Mo153": 1.45, "C154": 1.17}, "gap_eV": {"r²SCAN+rVV10": 2.57, "HSE06-D3(BJ)": 3.59}, "dipole_e_Å": -0.48}, {"state": "the surface without what leaves", "energy_eV": 0.92, "lengths_Å": {"Mo153–O96": 2.45}, "height_of_its_Mo_above_the_undisturbed_layer's_highest_heavy_atom_Å": -0.6, "bonded_neighbours_Å": {"O96": "H97 0.97, Si74 1.64, Mo153 2.45", "Mo153": "C164 1.94, C162 2.03, C156 2.05, C160 2.05, C158 2.05, O96 2.45"}, "bader_charges_e": {"O96": -1.47, "Mo153": 1.45}, "gap_eV": {"r²SCAN+rVV10": 2.72, "HSE06-D3(BJ)": 3.58}, "dipole_e_Å": -0.56}], "positions_Å": {"the reaction's top": "Si74 7.40 1.86 14.85; O96 7.20 2.67 16.24; H97 7.62 3.53 16.34; Mo153 5.68 1.66 18.60; C154 7.44 4.13 18.83; O155 7.95 4.58 19.74; C156 6.57 -0.05 17.95; O157 6.90 -1.12 17.68; C158 4.34 1.47 17.05; O159 3.54 1.29 16.26; C160 6.93 1.66 20.22; O161 7.56 1.58 21.17; C162 4.49 3.12 19.39; O163 3.71 3.80 19.88; C164 4.60 0.45 19.63; O165 3.98 -0.31 20.25"}}, {"sort": "an attack at a lone pair of the inhibitor's N", "equation": "[C₄H₁₂NSi]* + Mo(CO)₆ → [C₄H₁₂NSi]Mo(CO)₅* + CO", "outcome": "DFT converged a saddle, which in the learned potential leads from the whole precursor to the products. On the way in between the inhibitors, the potential found no hump that lay above both its own top of the reaction and a level 1.1 eV under the gas.", "doubts": ["Its by-product was started where a simple model of dispersion holds it well, so it may bind more strongly elsewhere on the surface."], "values": [{"quantity": "energy of the saddle, from the layer and the gas apart", "eV": {"r²SCAN+rVV10": 1.02, "HSE06-D3(BJ)": 1.1, "optB88-vdW": 0.89, "rev-vdW-DF2": 1.1, "ωB97M-V": 1.05}, "agreement": "The slab's 5 methods with dispersion agree on the sign, and span 0.21 eV, or 21% of r²SCAN+rVV10's value."}, {"quantity": "barrier, from the bound precursor to the saddle", "eV": {"r²SCAN+rVV10": 1.57, "HSE06-D3(BJ)": 1.69, "optB88-vdW": 1.66, "rev-vdW-DF2": 1.55, "ωB97M-V": 1.65}, "agreement": "The slab's 5 methods with dispersion span 0.14 eV, or 9% of r²SCAN+rVV10's value."}, {"quantity": "reaction energy with all the products on the surface, from the layer and the gas apart", "eV": {"r²SCAN+rVV10": 0.15, "HSE06-D3(BJ)": 0.15, "optB88-vdW": -0.02, "rev-vdW-DF2": 0.24, "ωB97M-V": -0.03}, "agreement": "The slab's 5 methods with dispersion lie on both sides of zero, and span 0.27 eV, or 180% of r²SCAN+rVV10's value."}, {"quantity": "reaction energy with its last product in the gas, from the layer and the gas apart", "eV": {"r²SCAN+rVV10": 0.32, "HSE06-D3(BJ)": 0.34, "optB88-vdW": 0.23, "rev-vdW-DF2": 0.41, "ωB97M-V": 0.15}, "agreement": "The slab's 5 methods with dispersion agree on the sign, and span 0.26 eV, or 81% of r²SCAN+rVV10's value."}], "states": [{"state": "the reaction's top", "energy_eV": 1.02, "lengths_Å": {"Mo153–N145": 3.0, "Mo153–C154": 2.82}, "height_of_its_Mo_above_the_undisturbed_layer's_highest_heavy_atom_Å": 2.7, "bonded_neighbours_Å": {"N145": "C144 1.47, C146 1.47, Si135 1.77", "Mo153": "C164 1.93, C160 2.04, C162 2.04, C158 2.05, C156 2.06", "C154": "O155 1.13"}, "bader_charges_e": {"N145": -1.46, "Mo153": 1.44, "C154": 1.11}, "gap_eV": {"r²SCAN+rVV10": 2.37, "HSE06-D3(BJ)": 3.2}, "dipole_e_Å": -0.6}, {"state": "the products on the surface", "energy_eV": 0.15, "lengths_Å": {"Mo153–N145": 2.42, "Mo153–C154": 8.1}, "height_of_its_Mo_above_the_undisturbed_layer's_highest_heavy_atom_Å": 2.2, "bonded_neighbours_Å": {"N145": "C144 1.48, C146 1.48, Si135 1.79, Mo153 2.42", "Mo153": "C164 1.97, C160 2.03, C162 2.04, C156 2.05, C158 2.05, N145 2.42", "C154": "O155 1.13"}, "bader_charges_e": {"N145": -1.46, "Mo153": 1.44, "C154": 1.21}, "gap_eV": {"r²SCAN+rVV10": 2.87, "HSE06-D3(BJ)": 3.76}, "dipole_e_Å": -0.79}, {"state": "the surface without what leaves", "energy_eV": 0.32, "lengths_Å": {"Mo153–N145": 2.42}, "height_of_its_Mo_above_the_undisturbed_layer's_highest_heavy_atom_Å": 2.2, "bonded_neighbours_Å": {"N145": "C144 1.48, C146 1.48, Si135 1.79, Mo153 2.42", "Mo153": "C164 1.97, C160 2.03, C162 2.04, C156 2.05, C158 2.05, N145 2.42"}, "bader_charges_e": {"N145": -1.46, "Mo153": 1.44}, "gap_eV": {"r²SCAN+rVV10": 2.87, "HSE06-D3(BJ)": 3.77}, "dipole_e_Å": -0.78}]}], "rates": {"celsius": [150, 250, 350], "gas_pressure_Pa": 10, "log10_collisions_with_a_site_per_second": [4.2, 4.2, 4.1], "the_whole_molecule": {"vibrations": "estimated", "entropy_of_adsorption_J_per_mol_K_at_250_C_and_1_bar": -162, "desorption": {"log10_prefactor_per_second_at_250_C": 16.4, "arrhenius_activation_energy_eV_at_250_C": {"r²SCAN+rVV10": 0.43, "optB88-vdW": 0.65, "HSE06-D3(BJ)": 0.48, "ωB97M-V": 0.5}, "log10_rate_constant_per_second": {"r²SCAN+rVV10": [11.2, 12.2, 12.9], "rev-vdW-DF2": [12.3, "at once", "at once"], "optB88-vdW": [8.7, 10.2, 11.2], "HSE06-D3(BJ)": [10.6, 11.8, 12.5], "ωB97M-V": [10.5, 11.7, 12.4], "spread": [3.6, null, null]}}, "log10_share_of_sites_taken_if_it_did_not_react": {"r²SCAN+rVV10": [-7.0, -8.1, -8.8], "rev-vdW-DF2": [-8.1, -9.0, -9.5], "optB88-vdW": [-4.5, -6.0, -7.1], "HSE06-D3(BJ)": [-6.4, -7.6, -8.4], "ωB97M-V": [-6.3, -7.5, -8.3], "spread": [3.6, 3.0, 2.4]}}, "reactions": [{"equation": "Mo(CO)₆ → Mo(CO)₅* + CO", "vibrations": "calculated and estimated", "over_its_transition_state_from_the_bound_molecule": {"log10_prefactor_per_second_at_250_C": 12.5, "arrhenius_activation_energy_eV_at_250_C": {"r²SCAN+rVV10": 1.54, "rev-vdW-DF2": 1.63, "optB88-vdW": 1.57, "HSE06-D3(BJ)": 1.62, "ωB97M-V": 1.42}, "log10_rate_constant_per_second": {"r²SCAN+rVV10": [-5.8, -2.3, 0.1], "rev-vdW-DF2": [-6.8, -3.1, -0.6], "optB88-vdW": [-6.2, -2.6, -0.2], "HSE06-D3(BJ)": [-6.8, -3.1, -0.6], "ωB97M-V": [-4.3, -1.1, 1.1], "spread": [2.5, 2.0, 1.7]}}, "log10_reverse_rate_constant_per_second": {"r²SCAN+rVV10": [10.4, 11.0, 11.3], "rev-vdW-DF2": [11.0, 11.4, 11.7], "optB88-vdW": [10.8, 11.2, 11.5], "HSE06-D3(BJ)": [10.9, 11.3, 11.6], "ωB97M-V": [9.9, 10.5, 11.0], "spread": [1.1, 0.9, 0.7]}, "desorption_of_its_by_product": "at once", "log10_chance_that_a_colliding_molecule_reacts_before_it_leaves": {"r²SCAN+rVV10": [-17.0, -14.5, -12.8], "rev-vdW-DF2": [-19.2, -16.3, -14.3], "optB88-vdW": [-14.9, -12.8, -11.3], "HSE06-D3(BJ)": [-17.4, -14.8, -13.1], "ωB97M-V": [-14.8, -12.8, -11.3], "spread": [4.4, 3.5, 3.0]}, "log10_rate_per_site_per_second_if_it_were_the_only_reaction": {"r²SCAN+rVV10": [-12.8, -10.4, -8.7], "rev-vdW-DF2": [-15.0, -12.1, -10.1], "optB88-vdW": [-10.7, -8.6, -7.2], "HSE06-D3(BJ)": [-13.2, -10.7, -8.9], "ωB97M-V": [-10.6, -8.6, -7.2], "spread": [4.4, 3.5, 2.9]}}, {"equation": "[C₄H₁₂NSi]* + Mo(CO)₆ → [C₄H₁₂NSi]Mo(CO)₅* + CO, where the inhibitor's group is in square brackets", "vibrations": "estimated", "over_its_transition_state_from_the_bound_molecule": {"log10_prefactor_per_second_at_250_C": 12.4, "log10_rate_constant_per_second": {"r²SCAN+rVV10": [-6.0, -2.5, -0.1], "rev-vdW-DF2": [-5.9, -2.4, 0.0], "optB88-vdW": [-7.1, -3.4, -0.8], "HSE06-D3(BJ)": [-7.5, -3.7, -1.1], "ωB97M-V": [-7.0, -3.3, -0.8], "spread": [1.6, 1.3, 1.1]}}, "log10_rate_per_site_per_second_if_it_were_the_only_reaction": {"r²SCAN+rVV10": [-13.1, -10.6, -8.9], "rev-vdW-DF2": [-14.0, -11.4, -9.5], "optB88-vdW": [-11.6, -9.4, -7.9], "HSE06-D3(BJ)": [-14.0, -11.3, -9.5], "ωB97M-V": [-13.3, -10.8, -9.1], "spread": [2.4, 2.0, 1.6]}}]}}, "on_the_layer_with_one_molecule_missing": {"the_layer_alone": {"room_above_the_roomiest_site_Å": 5.0, "gap_eV": {"r²SCAN+rVV10": 3.87, "HSE06-D3(BJ)": 4.79}, "band_edges_from_the_vacuum_eV": {"r²SCAN+rVV10": {"highest_filled": -5.25, "lowest_empty": -1.38}, "HSE06-D3(BJ)": {"highest_filled": -5.95, "lowest_empty": -1.16}}, "dipole_e_Å": -0.1}, "binding": {"value": {"quantity": "adsorption energy of the whole precursor, which is negative where it binds", "eV": {"r²SCAN+rVV10": -0.59, "HSE06-D3(BJ)": -0.69, "optB88-vdW": -0.81, "rev-vdW-DF2": -0.5, "ωB97M-V": -0.65}, "agreement": "The slab's 5 methods with dispersion agree on the sign, and span 0.31 eV, or 53% of r²SCAN+rVV10's value."}, "held_by": "no bond or hydrogen bond, going by distances", "shortest_distances_Å": {"its O to the face's Si": 3.22}, "height_of_its_Mo_above_the_undisturbed_layer's_highest_heavy_atom_Å": -0.1, "bader_charge_of_the_bound_molecule_e": -0.02, "notes_on_the_results": {"doubts": ["The search met a form of the layer that lies 0.30 eV below the one that it was given, and its energies count from that."]}}, "reactions": [{"sort": "loss of its CO to the gas", "equation": "Mo(CO)₆ → Mo(CO)₅* + CO", "outcome": "DFT converged a saddle, which in the learned potential leads from the whole precursor to the products. On the way in between the inhibitors, the potential found no hump that lay above both its own top of the reaction and a level 1.1 eV under the gas.", "values": [{"quantity": "energy of the saddle, from the layer and the gas apart", "eV": {"r²SCAN+rVV10": 0.83, "HSE06-D3(BJ)": 0.77, "optB88-vdW": 0.59, "rev-vdW-DF2": 1.0, "ωB97M-V": 0.65}, "agreement": "The slab's 5 methods with dispersion agree on the sign, and span 0.41 eV, or 49% of r²SCAN+rVV10's value."}, {"quantity": "barrier, from the bound precursor to the saddle", "eV": {"r²SCAN+rVV10": 1.43, "HSE06-D3(BJ)": 1.46, "optB88-vdW": 1.4, "rev-vdW-DF2": 1.49, "ωB97M-V": 1.3}, "agreement": "The slab's 5 methods with dispersion span 0.19 eV, or 13% of r²SCAN+rVV10's value."}, {"quantity": "that top less the same reaction's on the clean face, each from its own reactants apart, in its own cell and at its own best site, which needn't be the same one", "eV": {"r²SCAN+rVV10": 0.46, "HSE06-D3(BJ)": 0.52, "optB88-vdW": 0.44, "rev-vdW-DF2": 0.48, "ωB97M-V": 0.43}, "agreement": "The slab's 5 methods with dispersion agree on the sign, and span 0.09 eV, or 20% of r²SCAN+rVV10's value."}, {"quantity": "reaction energy with all the products on the surface, from the layer and the gas apart", "eV": {"r²SCAN+rVV10": 0.66, "HSE06-D3(BJ)": 0.61, "optB88-vdW": 0.42, "rev-vdW-DF2": 0.85, "ωB97M-V": 0.45}, "agreement": "The slab's 5 methods with dispersion agree on the sign, and span 0.43 eV, or 65% of r²SCAN+rVV10's value."}, {"quantity": "reaction energy with its last product in the gas, from the layer and the gas apart", "eV": {"r²SCAN+rVV10": 0.86, "HSE06-D3(BJ)": 0.81, "optB88-vdW": 0.67, "rev-vdW-DF2": 1.01, "ωB97M-V": 0.65}, "agreement": "The slab's 5 methods with dispersion agree on the sign, and span 0.36 eV, or 42% of r²SCAN+rVV10's value."}], "states": [{"state": "the reaction's top", "energy_eV": 0.83, "lengths_Å": {"Mo136–O77": 3.1, "Mo136–C137": 3.22}, "height_of_its_Mo_above_the_undisturbed_layer's_highest_heavy_atom_Å": -1.1, "bonded_neighbours_Å": {"O77": "Si69 1.62, Si74 1.64", "Mo136": "C147 1.92, C145 2.04, C139 2.05, C143 2.05, C141 2.05", "C137": "O138 1.13"}, "bader_charges_e": {"O77": -1.68, "Mo136": 1.43, "C137": 1.18}, "gap_eV": {"r²SCAN+rVV10": 2.21, "HSE06-D3(BJ)": 3.28}, "dipole_e_Å": -0.57}, {"state": "the products on the surface", "energy_eV": 0.66, "lengths_Å": {"Mo136–O77": 2.57, "Mo136–C137": 4.45}, "height_of_its_Mo_above_the_undisturbed_layer's_highest_heavy_atom_Å": -1.6, "bonded_neighbours_Å": {"O77": "Si69 1.65, Si74 1.66", "Mo136": "C147 1.93, C145 2.03, C143 2.05, C141 2.05, C139 2.05", "C137": "O138 1.13"}, "bader_charges_e": {"O77": -1.67, "Mo136": 1.44, "C137": 1.21}, "gap_eV": {"r²SCAN+rVV10": 2.52, "HSE06-D3(BJ)": 3.54}, "dipole_e_Å": -0.6}, {"state": "the surface without what leaves", "energy_eV": 0.86, "lengths_Å": {"Mo136–O77": 2.58}, "height_of_its_Mo_above_the_undisturbed_layer's_highest_heavy_atom_Å": -1.6, "bonded_neighbours_Å": {"O77": "Si69 1.65, Si74 1.66", "Mo136": "C147 1.93, C145 2.03, C143 2.04, C141 2.05, C139 2.05"}, "bader_charges_e": {"O77": -1.67, "Mo136": 1.44}, "gap_eV": {"r²SCAN+rVV10": 2.5, "HSE06-D3(BJ)": 3.54}, "dipole_e_Å": -0.62}], "positions_Å": {"the reaction's top": "Si69 6.13 -0.68 14.39; Si74 7.36 1.92 14.85; O77 6.18 0.81 15.02; Mo136 4.95 1.05 17.86; C137 7.92 -0.12 17.46; O138 8.80 -0.43 18.09; C139 6.40 1.83 19.07; O140 7.14 2.25 19.83; C141 4.61 2.88 16.99; O142 4.40 3.89 16.49; C143 5.22 -0.82 18.65; O144 5.32 -1.87 19.10; C145 3.32 0.30 16.89; O146 2.32 -0.10 16.48; C147 3.73 1.48 19.28; O148 3.00 1.75 20.14"}, "notes_on_the_results": {"doubts": ["The search met a form of the layer that lies 0.30 eV below the one that it was given, and its energies count from that."]}}, {"sort": "an attack at a lone pair of the inhibitor's N", "equation": "[C₄H₁₂NSi]* + Mo(CO)₆ → [C₄H₁₂NSi]Mo(CO)₅* + CO", "outcome": "DFT converged a saddle. On the way in between the inhibitors, the potential found no hump that lay above both its own top of the reaction and a level 1.1 eV under the gas.", "doubts": ["Some of these results are doubtful; see the notes after them."], "values": [{"quantity": "energy of the saddle, from the layer and the gas apart", "eV": {"r²SCAN+rVV10": 1.15, "HSE06-D3(BJ)": 1.17, "optB88-vdW": 1.03, "rev-vdW-DF2": 1.26, "ωB97M-V": 1.07}, "agreement": "The slab's 5 methods with dispersion agree on the sign, and span 0.23 eV, or 20% of r²SCAN+rVV10's value."}, {"quantity": "barrier, from the bound precursor to the saddle", "eV": {"r²SCAN+rVV10": 1.74, "HSE06-D3(BJ)": 1.86, "optB88-vdW": 1.84, "rev-vdW-DF2": 1.76, "ωB97M-V": 1.72}, "agreement": "The slab's 5 methods with dispersion span 0.14 eV, or 8% of r²SCAN+rVV10's value."}, {"quantity": "reaction energy with all the products on the surface, from the layer and the gas apart", "eV": {"r²SCAN+rVV10": 0.34, "HSE06-D3(BJ)": 0.33, "optB88-vdW": 0.18, "rev-vdW-DF2": 0.46, "ωB97M-V": 0.15}, "agreement": "The slab's 5 methods with dispersion agree on the sign, and span 0.31 eV, or 91% of r²SCAN+rVV10's value."}, {"quantity": "reaction energy with its last product in the gas, from the layer and the gas apart", "eV": {"r²SCAN+rVV10": 0.52, "HSE06-D3(BJ)": 0.54, "optB88-vdW": 0.43, "rev-vdW-DF2": 0.64, "ωB97M-V": 0.34}, "agreement": "The slab's 5 methods with dispersion agree on the sign, and span 0.30 eV, or 58% of r²SCAN+rVV10's value."}], "states": [{"state": "the reaction's top", "energy_eV": 1.15, "lengths_Å": {"Mo136–N110": 3.09, "Mo136–C137": 2.97}, "height_of_its_Mo_above_the_undisturbed_layer's_highest_heavy_atom_Å": 1.4, "bonded_neighbours_Å": {"N110": "C111 1.47, C109 1.47, Si100 1.75", "Mo136": "C139 1.93, C143 2.04, C147 2.04, C141 2.05, C145 2.05", "C137": "O138 1.13"}, "bader_charges_e": {"N110": -1.49, "Mo136": 1.42, "C137": 1.13}, "gap_eV": {"r²SCAN+rVV10": 2.48, "HSE06-D3(BJ)": 3.21}, "dipole_e_Å": -0.85}, {"state": "the products on the surface", "energy_eV": 0.34, "lengths_Å": {"Mo136–N110": 2.46, "Mo136–C137": 6.02}, "height_of_its_Mo_above_the_undisturbed_layer's_highest_heavy_atom_Å": 0.4, "bonded_neighbours_Å": {"N110": "C109 1.48, C111 1.48, Si100 1.78, Mo136 2.46", "Mo136": "C139 1.96, C145 2.03, C141 2.04, C147 2.05, C143 2.05, N110 2.46", "C137": "O138 1.13"}, "bader_charges_e": {"N110": -1.47, "Mo136": 1.44, "C137": 1.21}, "gap_eV": {"r²SCAN+rVV10": 3.07, "HSE06-D3(BJ)": 3.78}, "dipole_e_Å": -0.72}, {"state": "the surface without what leaves", "energy_eV": 0.52, "lengths_Å": {"Mo136–N110": 2.46}, "height_of_its_Mo_above_the_undisturbed_layer's_highest_heavy_atom_Å": 0.5, "bonded_neighbours_Å": {"N110": "C109 1.48, C111 1.49, Si100 1.78, Mo136 2.46", "Mo136": "C139 1.97, C145 2.03, C141 2.04, C143 2.05, C147 2.05, N110 2.46"}, "bader_charges_e": {"N110": -1.47, "Mo136": 1.43}, "gap_eV": {"r²SCAN+rVV10": 3.07, "HSE06-D3(BJ)": 3.78}, "dipole_e_Å": -0.73}], "notes_on_the_results": {"doubts": ["Its saddle wasn't followed down to the reactants and the products.", "The search met a form of the layer that lies 0.30 eV below the one that it was given, and its energies count from that."]}}], "rates": {"celsius": [150, 250, 350], "gas_pressure_Pa": 10, "log10_collisions_with_a_site_per_second": [4.2, 4.2, 4.1], "the_whole_molecule": {"vibrations": "estimated", "entropy_of_adsorption_J_per_mol_K_at_250_C_and_1_bar": -162, "desorption": {"log10_prefactor_per_second_at_250_C": 16.4, "arrhenius_activation_energy_eV_at_250_C": {"r²SCAN+rVV10": 0.48, "rev-vdW-DF2": 0.38, "optB88-vdW": 0.7, "HSE06-D3(BJ)": 0.57, "ωB97M-V": 0.54}, "log10_rate_constant_per_second": {"r²SCAN+rVV10": [10.7, 11.8, 12.5], "rev-vdW-DF2": [11.8, 12.7, "at once"], "optB88-vdW": [8.1, 9.7, 10.8], "HSE06-D3(BJ)": [9.6, 10.9, 11.8], "ωB97M-V": [10.0, 11.2, 12.0], "spread": [3.7, 3.0, null]}}, "log10_share_of_sites_taken_if_it_did_not_react": {"r²SCAN+rVV10": [-6.5, -7.6, -8.4], "rev-vdW-DF2": [-7.6, -8.6, -9.2], "optB88-vdW": [-3.9, -5.6, -6.7], "HSE06-D3(BJ)": [-5.4, -6.7, -7.6], "ωB97M-V": [-5.8, -7.1, -7.9], "spread": [3.7, 3.0, 2.5]}}, "reactions": [{"equation": "Mo(CO)₆ → Mo(CO)₅* + CO", "vibrations": "calculated and from the clean face and estimated", "over_its_transition_state_from_the_bound_molecule": {"log10_prefactor_per_second_at_250_C": 12.8, "arrhenius_activation_energy_eV_at_250_C": {"r²SCAN+rVV10": 1.41, "rev-vdW-DF2": 1.48, "optB88-vdW": 1.38, "HSE06-D3(BJ)": 1.44, "ωB97M-V": 1.28}, "log10_rate_constant_per_second": {"r²SCAN+rVV10": [-4.0, -0.8, 1.4], "rev-vdW-DF2": [-4.7, -1.4, 0.9], "optB88-vdW": [-3.6, -0.4, 1.7], "HSE06-D3(BJ)": [-4.3, -1.1, 1.2], "ωB97M-V": [-2.4, 0.5, 2.5], "spread": [2.3, 1.9, 1.6]}}, "log10_reverse_rate_constant_per_second": {"r²SCAN+rVV10": [10.3, 10.7, 10.9], "rev-vdW-DF2": [10.5, 10.9, 11.1], "optB88-vdW": [10.3, 10.7, 11.0], "HSE06-D3(BJ)": [10.4, 10.7, 11.0], "ωB97M-V": [9.9, 10.4, 10.7], "spread": [0.6, 0.5, 0.4]}, "desorption_of_its_by_product": {"log10_prefactor_per_second_at_250_C": 14.1, "arrhenius_activation_energy_eV_at_250_C": {"r²SCAN+rVV10": 0.11, "optB88-vdW": 0.16, "HSE06-D3(BJ)": 0.12, "ωB97M-V": 0.11}, "log10_rate_constant_per_second": {"r²SCAN+rVV10": [12.8, 13.0, "at once"], "rev-vdW-DF2": ["at once", "at once", "at once"], "optB88-vdW": [12.1, 12.5, 12.8], "HSE06-D3(BJ)": [12.7, 13.0, "at once"], "ωB97M-V": [12.7, 13.0, "at once"]}}, "log10_chance_that_a_colliding_molecule_reacts_before_it_leaves": {"r²SCAN+rVV10": [-14.6, -12.5, -11.1], "rev-vdW-DF2": [-16.6, -14.1, -12.4], "optB88-vdW": [-11.7, -10.2, -9.1], "HSE06-D3(BJ)": [-13.9, -11.9, -10.6], "ωB97M-V": [-12.4, -10.7, -9.6], "spread": [4.9, 3.9, 3.3]}, "log10_rate_per_site_per_second_if_it_were_the_only_reaction": {"r²SCAN+rVV10": [-10.4, -8.4, -7.0], "rev-vdW-DF2": [-12.4, -10.0, -8.3], "optB88-vdW": [-7.5, -6.0, -5.0], "HSE06-D3(BJ)": [-9.7, -7.8, -6.5], "ωB97M-V": [-8.2, -6.6, -5.5], "spread": [4.9, 4.0, 3.3]}}, {"equation": "[C₄H₁₂NSi]* + Mo(CO)₆ → [C₄H₁₂NSi]Mo(CO)₅* + CO, where the inhibitor's group is in square brackets", "vibrations": "estimated", "over_its_transition_state_from_the_bound_molecule": {"log10_prefactor_per_second_at_250_C": 12.6, "log10_rate_constant_per_second": {"r²SCAN+rVV10": [-8.0, -4.0, -1.4], "rev-vdW-DF2": [-8.1, -4.2, -1.5], "optB88-vdW": [-9.1, -4.9, -2.1], "HSE06-D3(BJ)": [-9.3, -5.2, -2.3], "ωB97M-V": [-7.7, -3.8, -1.2], "spread": [1.6, 1.4, 1.1]}}, "log10_rate_per_site_per_second_if_it_were_the_only_reaction": {"r²SCAN+rVV10": [-14.4, -11.7, -9.8], "rev-vdW-DF2": [-15.8, -12.8, -10.7], "optB88-vdW": [-13.0, -10.5, -8.8], "HSE06-D3(BJ)": [-14.7, -11.9, -9.9], "ωB97M-V": [-13.4, -10.9, -9.1], "spread": [2.8, 2.3, 1.9]}}]}}, "run_times": ["annealing of the layer with the learned potential PET-MAD and D3(BJ), 2 runs (135 to 152 atoms): 984 to 1,276 s each on 16 vCPUs (AMD EPYC).", "search for the precursor's poses on the layer with the learned potential PET-MAD and D3(BJ), 2 runs (148 to 165 atoms): 1,044 to 1,098 s each on 16 vCPUs (AMD EPYC).", "search for the precursor's reaction in the layer with the learned potential PET-MAD and D3(BJ), 4 runs (148 to 165 atoms): 2,622 to 3,892 s each on 16 vCPUs (AMD EPYC).", "r²SCAN+rVV10 relaxation of a molecule in the DFT code, with the learned potential PET-MAD choosing the steps, 2 runs (2 to 13 atoms): 14 to 85 s each on 8 vCPUs (AMD EPYC).", "r²SCAN+rVV10 single point of a molecule in the DFT code, with a search for lower electronic states, 2 runs (2 to 13 atoms): 18 to 46 s each on 8 vCPUs (AMD EPYC).", "r²SCAN+rVV10 relaxation, with the learned potential PET-MAD choosing the steps, 24 runs (135 to 165 atoms): 20 to 216 s each on 16 vCPUs (AMD EPYC, Intel Xeon).", "anneals by molecular dynamics, and relaxations with a learned potential, and not DFT, 6 runs (148 to 165 atoms): 155 to 167 s each on one shared H100.", "r²SCAN+rVV10 single point, with a search for lower electronic states, 18 runs (135 to 165 atoms): 91 to 210 s each on 16 vCPUs (AMD EPYC, Intel Xeon).", "r²SCAN+rVV10 search for a saddle in the DFT code, with the learned potential PET-MAD choosing the steps, 4 runs (148 to 165 atoms): 137 to 625 s each on 16 vCPUs (AMD EPYC).", "rev-vdW-DF2 single point, with a search for lower electronic states, 4 runs (135 to 165 atoms): 54 to 157 s each on 16 vCPUs (AMD EPYC).", "optB88-vdW single point, with a search for lower electronic states, 4 runs (135 to 165 atoms): 48 to 81 s each on 16 vCPUs (AMD EPYC).", "HSE06-D3(BJ) single point, with a search for lower electronic states, 2 runs (135 to 152 atoms): 16 to 24 s each on one H100.", "ωB97M-V single point, with a search for lower electronic states, 2 runs (135 to 152 atoms): 32 to 43 s each on one H100.", "HSE06-D3(BJ) single point, with a search for lower electronic states (152 atoms): 17 s on one H200.", "ωB97M-V single point, with a search for lower electronic states (152 atoms): 31 s on one H200.", "rev-vdW-DF2 single point of a molecule in the DFT code, with a search for lower electronic states, 2 runs (2 to 13 atoms): 12 to 25 s each on 8 vCPUs (AMD EPYC).", "optB88-vdW single point of a molecule in the DFT code, with a search for lower electronic states, 2 runs (2 to 13 atoms): 10 to 25 s each on 8 vCPUs (AMD EPYC).", "HSE06-D3(BJ) single point of a molecule in the DFT code, with a search for lower electronic states (13 atoms): 9 s on one H200.", "ωB97M-V single point of a molecule in the DFT code, with a search for lower electronic states (13 atoms): 17 s on one H200.", "HSE06-D3(BJ) single point of a molecule in the DFT code, with a search for lower electronic states (2 atoms): 11 s on 8 vCPUs (AMD EPYC).", "ωB97M-V single point of a molecule in the DFT code, with a search for lower electronic states (2 atoms): 28 s on 8 vCPUs (AMD EPYC).", "rev-vdW-DF2 single points on 7 structures in the DFT code, with a search for lower electronic states, 2 runs (148 to 165 atoms): 454 to 772 s each on 16 vCPUs (AMD EPYC).", "optB88-vdW single points on 7 structures in the DFT code, with a search for lower electronic states, 2 runs (148 to 165 atoms): 469 to 734 s each on 16 vCPUs (AMD EPYC).", "HSE06-D3(BJ) single points on 7 structures in the DFT code, with a search for lower electronic states, 2 runs (148 to 165 atoms): 97 to 104 s each on one H200.", "ωB97M-V single points on 7 structures in the DFT code, with a search for lower electronic states, 2 runs (148 to 165 atoms): 234 to 256 s each on one H200.", "r²SCAN+rVV10 force constants by finite differences in the DFT code, 3 runs (148 to 165 atoms): 112 to 1,590 s each on 16 vCPUs (AMD EPYC).", "r²SCAN+rVV10 force constants by finite differences in the DFT code (13 atoms): 432 s on 8 vCPUs (AMD EPYC).", "HSE06-D3(BJ) single point, with a search for lower electronic states (165 atoms): 493 s on 16 vCPUs (AMD EPYC).", "ωB97M-V single point, with a search for lower electronic states (165 atoms): 1,216 s on 16 vCPUs (AMD EPYC)."]}